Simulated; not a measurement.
{"formula": "Pb2CuCl6", "space_group": "P2_1/c", "property": "electric field gradients and quadrupole couplings", "method": {"name": "r²SCAN+U+rVV10 (U = 3 eV on Cu)", "program": "dft", "known_error": "In our tests on 74 crystals, none a known magnet or with a U, 83 quadrupole couplings lay typically 10% from the measured ones, but small ones can be far off, and in four salts with nearly degenerate d orbitals Fe's Mössbauer splittings were mostly 1.6 to 3 times too large."}, "notes": ["The gradients are for atoms at rest. Vzz is the tensor's principal value of largest size. A coupling is the size of eQVzz/h, for the isotope's tabulated quadrupole moment Q (Stone, IAEA, INDC(NDS)-0833, 2021). A site's number counts its element's sites in the structure's order.", "Spin–orbit coupling is left out, which can move the gradients at and beside Pb. In our tests it moved some heavy elements' by next to nothing, and Bi's in Bi₂Se₃ by over half.", "We haven't compared a gradient at Pb with measurement, so the known error doesn't cover it.", "The gradients are those of the magnetic state, whose order, uneven filling of the orbitals or slight distortion can give a site a gradient or an asymmetry that the structure's symmetry forbids. Where it makes a site's atoms differ, the largest is given. An NQR line leaves out the hyperfine field of that order, which would split it.", "The remaining notes are on the crystal's structure and ground state.", "In our tests on five chlorides and bromides, the gap in r²SCAN with a U was up to 1.5 eV too narrow.", "r²SCAN+U+rVV10 can choose the wrong magnetic order, or give one to a crystal that really has none.", "Where Cu is beyond divalent, the gap and the moments can be false: r²SCAN with a U gave both to LaCuO₃, whose films are paramagnetic metals (Wang et al., arXiv:2504.07369, 2025)."], "caution": "Some of these results are doubtful; see the notes after them.", "structure": {"cell": {"a": 6.26, "b": 7.762, "c": 10.894, "beta": 123.62}, "sites": [["Pb", "4e", 0.2705, 0.1074, 0.7312], ["Cu", "2a", 0, 0, 0], ["Cl", "4e", 0.1379, 0.0234, 0.2426], ["Cl", "4e", 0.2213, 0.678, 0.052], ["Cl", "4e", 0.361, 0.1526, 0.0485]], "relaxed_in": "r²SCAN+U+rVV10 (U = 3 eV on Cu)", "starting_structure": "a calculated one from the Alexandria database"}, "values": {"sites": {"Pb": {"Vzz_1e21_V_per_m2": -5.86, "asymmetry": 0.93}, "Cu": {"Vzz_1e21_V_per_m2": -15.6, "asymmetry": 0.09, "Vzz_axis": "at 89° to its shortest bond (to Cl)", "isotope": "63Cu", "quadrupole_coupling_size_MHz": 83.1, "highest_NQR_line_MHz": 41.6}, "Cl1": {"Vzz_1e21_V_per_m2": 8.82, "asymmetry": 0.57, "isotope": "35Cl", "quadrupole_coupling_size_MHz": 17.4, "highest_NQR_line_MHz": 9.17}, "Cl2": {"Vzz_1e21_V_per_m2": -7.26, "asymmetry": 0.17, "isotope": "35Cl", "quadrupole_coupling_size_MHz": 14.3, "highest_NQR_line_MHz": 7.21}, "Cl3": {"Vzz_1e21_V_per_m2": 7.33, "asymmetry": 0.16, "isotope": "35Cl", "quadrupole_coupling_size_MHz": 14.5, "highest_NQR_line_MHz": 7.27}}}, "ground_state": {"method": "r²SCAN+U+rVV10", "program": "dft", "energy_above_hull_meV_per_atom": 12, "magnetic_order": "ferromagnetic", "kind_of_order_is_decided_in_this_method": false}, "notes_on_the_results": {"notes": ["Among the atoms of Cu, Vzz lies along 2 different directions.", "By Löwdin's projections, Cu's d orbitals hold 9.42 electrons, and dxy + dx²−y² − (dxz + dyz)/2 − dz² is −0.54, with z along the axis of Vzz. These counts move charge from anions to cations, so they compare only between sites with like neighbours, and to about 0.03 electron. A positive imbalance makes Vzz more positive, but uneven p orbitals, which aren't counted, often outweigh it.", "Where the asymmetry is near 1, Vzz's sign and axis say little.", "The remaining notes are on the crystal's structure and ground state.", "The magnetic order is undecided, since the lowest states are too close to rank with confidence.", "The gap depends on the order: in r²SCAN+U+rVV10 and on the same k-points, another state, with opposed spins and no net moment, has a gap that is 0.06 eV wider.", "The electrons with a U may settle in several states, and this is the lowest that a search found in this cell."]}, "run_times": {"this_property": ["r²SCAN+U+rVV10 single point with electric field gradients (18 atoms, 96 k-points, spin-polarised): 61 s on 16 vCPUs (Intel Xeon).", "r²SCAN+U+rVV10 single point (18 atoms, 96 k-points, spin-polarised): 1.9 min on 16 vCPUs (Intel Xeon).", "Together these used 46 vCPU-minutes."]}}